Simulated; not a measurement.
{"formula": "RaYb2CoO5", "space_group": "Immm", "property": "a calculation that gave no result", "of": {"calculation": "magnetocrystalline anisotropy", "settings": {"functional": "r2SCAN", "self-consistent": true}}, "method": {"name": "magnetocrystalline anisotropy, for the crystal as relaxed in r²SCAN+U (U = 2.3 eV on Co)", "program": "dft"}, "notes": ["The remaining notes are on the crystal's structure and ground state.", "Nearly all the compounds of Ra from which the hull is built are copies of like elements' compounds, so a missing competing phase is likelier than usual.", "r²SCAN binds trivalent Yb too weakly, by about 0.6 eV for each Yb atom beyond its usual error, and divalent YbCl₂ by 0.4, in our tests against measurement. It also puts Yb's filled 4f levels too high, which narrows the gap of a compound of divalent Yb or closes it.", "Beside the open 4f shell of trivalent Ce, Eu or Yb, the gap in r²SCAN+U usually opens at the 4f levels, and was 4 to 8 times too narrow in our tests on five oxides.", "r²SCAN+U can choose the wrong magnetic order, or give one to a crystal that really has none."], "caution": "The crystal's structure or ground state is in some doubt; see the notes after the results.", "structure": {"cell": {"a": 3.754, "b": 5.772, "c": 11.39}, "sites": [["Ra", "2a", 0, 0, 0], ["Yb", "4j", 0.5, 0, 0.2957], ["Co", "2c", 0.5, 0.5, 0], ["O", "2d", 0.5, 0, 0.5], ["O", "8l", 0, 0.2372, 0.3466]], "relaxed_in": "r²SCAN+U (U = 2.3 eV on Co)", "starting_structure": "a guess, made by putting other elements into another crystal's structure, with its cell estimated from like compounds, by learned potentials and a fit to DFT's volumes"}, "ground_state": {"method": "r²SCAN+U", "program": "dft", "energy_above_hull_meV_per_atom": 17, "magnetic_order": "antiferromagnetic"}, "notes_on_the_results": {"notes": ["The anisotropy is not settled, since r²SCAN loses the gap that the crystal has in its ground state; and since second variation couldn't be solved, and self-consistent runs alone aren't made for an order of so low a symmetry. The finest k-mesh has 180 points, with a smearing of 0.1 eV.", "The remaining notes are on the crystal's structure and ground state.", "The crystal lies 17 meV per atom above another structure of this formula, one built by analogy with a form of BaYb₂CoO₅, in space group Pnma."]}, "run_times": {"this_calculation": ["r²SCAN single point with force-theorem magnetic anisotropy, stopped by an error (18 atoms, 4×4×4 k-mesh, spin-polarised): 2.0 min on 16 vCPUs (Intel Xeon).", "r²SCAN single point, 2 runs (18 atoms, spin-polarised): 79 s (4×4×4 k-mesh) and 2.7 min (180 k-points) on 16 vCPUs (Intel Xeon).", "pymatgen, Ewald sums of magnetic dipoles: 1 s on 4 vCPUs (AMD EPYC).", "Together these used 96 vCPU-minutes."]}}